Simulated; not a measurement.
{"material": "amorphous SiO₂/largely crystalline HfO₂ with an oxide layer of 50% La and 50% Pa", "family": "dipole layers between amorphous silica and largely crystalline hafnia", "design": {"dopant": "La", "codopant": "Pa", "share": 50}, "added_cations_1e14_per_cm2": {"La": 3.63, "Pa": 3.63}, "method": "Learned potentials made this structure. NEP89 quenched the two films, and PET-MAD relaxed them, and then, with every mass set to 25 u, melted the middle of the stack at 5000 K, held it at 3200 K for 4.5 ps, cooled it to 1400 K in 9 ps and then to 100 K, and relaxed it. r²SCAN at 500 eV (PAW, Γ point, dipole correction) then relaxed it for up to 12 steps, towards 0.12 eV/Å. Atoms tagged 0 stayed where the potentials put them, and those tagged 2 moved as one body. The undoped stacks' and crystalline oxides' values were calculated beforehand in the DFT code, with the same PAW files. A threshold shift is the vacuum step of a blank, which is the same stack with a layer of HfO₂, less this stack's.", "check_against_measurements": "This method missed its check: for six elements, differences between mean shifts were 0.32 V off, where 0.25 was allowed and predicting no change gives 0.44. That supports a large change's direction, and not its size. The other quantities are unchecked. No measured shift was compared for Pa.", "limits": "There is no silicon channel, gate metal or fixed charge, and the layer was put at the interface by hand. The potentials have no explicit long-range electrostatics. PET-MAD's energies favour large dipoles more than r²SCAN's do, so it probably exaggerates differences between layers. The slab's free faces can set its gap. The melt's height is fixed by an assumed volume for each oxide, which the added thickness mostly repeats.", "note": "This is one small glass. Its step scatters from glass to glass by 0.6 to 1.2 V, depending on the layer, so only the mean of many is a prediction. A state's shares are as the DFT code divides it among the atoms, and another division would give other shares.", "zero_of_the_shifts": "The blank only adds HfO₂ to HfO₂, which should shift nothing, yet its vacuum step lies 0.26 ± 0.05 V from that of the stack with no layer, for an unknown cause. So the zero of these shifts is unsure by about that much, and those from the blank were mostly more negative than the measured ones.", "threshold_shift_of_all_cells_V": {"mean": -0.387, "standard_error": 0.07, "cells": 128, "mean_from_the_stack_with_no_layer": -0.122}, "r2SCAN": {"vacuum_step_hafnia_less_silica_eV": -2.054, "slab_gap_eV": 2.651, "highest_filled_state_shares": {"O": 0.93, "Si": 0.04, "Hf": 0.0, "La": 0.03, "Pa": 0.0}, "lowest_empty_state_shares": {"O": 0.13, "Si": 0.0, "Hf": 0.01, "La": 0.0, "Pa": 0.86}, "threshold_shift_V": 0.825, "largest_force_left_eV_per_angstrom": 0.702, "dopants": {"La": {"effective_coordination_number": 5.05, "oxygen_bond_angstrom": 2.411, "share_of_its_oxygens_on_Si": 0.33, "share_of_its_oxygens_on_Hf": 0.62}, "Pa": {"effective_coordination_number": 4.48, "oxygen_bond_angstrom": 2.127, "share_of_its_oxygens_on_Si": 0.17, "share_of_its_oxygens_on_Hf": 0.61}}, "Si_O_Si_bridges": 43, "oxygens_on_one_Si": 10, "O_O_bonds": 0}, "structure_from_the_learned_potentials": {"cell_angstrom": [10.5, 10.5, 30.0], "elements": "O Si O O Si Si O O O O O Si O Si O Si O O Si O O O O Si Si O Si O Si O Si O O O Si Si O O Si O O O Si O Si O Si Si Si O O O Si Si O O O Si O O O O O O O Si O O O O O O O O O Hf Hf O O O O O O O O Hf O O O O O O O Hf O O O O O O Hf Hf O O O O Hf O Hf Hf O O O Hf Hf O O O O Hf O O O Hf O Hf O O O Hf Hf Hf O Hf O Hf O Hf Hf Hf Hf O O Hf O O La O O O O O Pa O O O O O La O Pa O O O La Pa La Pa", "tags": "100000110010011000101101101111001010101110010001001100001110001000001010212211122222122112221212211112211111122111121221112122222222221111221111111111111111111111111111", "positions_angstrom": [[8.644, 9.462, 9.747], [5.124, 1.172, 6.342], [5.323, 3.706, 8.68], [8.865, 1.651, 6.045], [7.66, 2.62, 6.564], [10.136, 1.412, 7.016], [0.823, 4.963, 16.518], [3.772, 0.452, 10.542], [8.237, 4.099, 6.312], [4.528, 6.225, 8.686], [2.888, 6.544, 16.817], [8.641, 9.618, 8.172], [7.549, 8.554, 5.321], [3.576, 1.098, 12.005], [3.39, 2.709, 12.04], [0.167, 6.698, 8.707], [8.772, 8.165, 7.47], [3.753, 8.69, 9.148], [2.926, 9.997, 9.518], [9.89, 0.076, 7.894], [9.697, 5.521, 12.333], [4.444, 0.698, 13.263], [0.75, 8.021, 7.91], [8.922, 6.335, 11.107], [0.931, 0.213, 11.254], [2.434, 0.303, 8.206], [6.724, 8.419, 11.39], [8.083, 7.58, 11.733], [3.188, 4.279, 11.531], [3.132, 4.221, 9.911], [5.025, 7.752, 8.731], [9.002, 6.321, 5.502], [6.104, 2.039, 10.438], [10.246, 2.674, 8.044], [9.791, 5.402, 16.718], [6.013, 2.256, 8.877], [0.865, 1.46, 10.214], [3.163, 4.462, 7.283], [10.131, 2.39, 9.707], [10.271, 3.745, 10.562], [7.268, 10.044, 11.666], [3.552, 1.296, 5.962], [1.809, 5.321, 6.981], [1.965, 0.654, 12.463], [9.44, 5.14, 6.53], [1.423, 5.681, 8.534], [2.34, 0.419, 6.596], [0.189, 4.264, 12.066], [8.935, 7.883, 5.862], [7.305, 10.165, 7.448], [1.638, 9.53, 10.418], [7.184, 3.559, 13.614], [4.047, 4.688, 8.675], [1.264, 8.144, 6.361], [5.156, 1.198, 7.98], [0.493, 4.634, 6.26], [6.15, 8.06, 9.891], [8.631, 0.059, 10.942], [7.876, 5.355, 10.427], [9.471, 5.82, 8.008], [0.996, 1.225, 6.191], [10.416, 8.448, 5.458], [9.595, 7.058, 16.75], [2.024, 6.709, 6.114], [6.22, 2.295, 5.852], [6.49, 9.203, 6.4], [7.465, 2.416, 8.168], [5.609, 8.139, 7.255], [10.147, 6.963, 10.195], [2.268, 9.375, 6.074], [8.819, 1.554, 10.298], [5.518, 10.246, 5.665], [4.409, 5.069, 24.629], [2.307, 0.289, 15.517], [6.894, 10.317, 22.862], [8.369, 3.318, 24.248], [2.553, 6.734, 20.543], [3.828, 10.074, 19.677], [5.654, 5.062, 21.037], [1.644, 3.314, 22.863], [4.412, 8.566, 24.626], [6.891, 3.319, 22.866], [9.616, 3.326, 22.661], [4.412, 1.568, 24.626], [8.493, 7.556, 19.469], [5.779, 5.069, 23.156], [4.369, 10.32, 22.669], [0.661, 5.172, 21.072], [0.025, 3.111, 13.231], [1.644, 6.814, 22.865], [1.969, 1.562, 24.676], [9.664, 1.57, 24.615], [5.825, 1.726, 21.09], [0.53, 5.065, 23.148], [3.551, 8.954, 17.091], [7.223, 8.569, 24.677], [1.968, 5.062, 24.678], [0.663, 1.523, 21.043], [6.277, 9.266, 18.417], [9.147, 4.988, 18.19], [7.778, 8.118, 17.498], [0.534, 8.564, 23.146], [4.365, 6.82, 22.67], [8.077, 0.844, 14.194], [0.023, 1.942, 15.771], [2.362, 2.423, 16.989], [7.303, 0.742, 17.716], [7.643, 0.481, 19.736], [0.448, 1.808, 17.774], [0.534, 1.564, 23.145], [7.224, 1.567, 24.676], [1.383, 0.144, 18.572], [3.132, 2.043, 20.282], [5.805, 10.284, 20.232], [2.961, 4.508, 16.713], [1.969, 8.566, 24.676], [5.397, 1.312, 18.612], [6.893, 6.817, 22.866], [1.646, 10.315, 22.86], [4.794, 3.35, 20.169], [3.973, 7.179, 19.32], [1.643, 8.618, 20.994], [9.662, 5.07, 24.622], [1.651, 3.348, 20.63], [9.664, 8.566, 24.617], [8.37, 6.816, 24.25], [4.364, 3.323, 22.671], [9.617, 6.819, 22.661], [7.222, 5.067, 24.679], [3.114, 3.314, 24.255], [8.37, 10.316, 24.246], [5.781, 1.567, 23.155], [9.62, 10.318, 22.661], [3.116, 10.314, 24.252], [6.062, 8.45, 21.062], [4.721, 7.296, 17.392], [4.342, 3.868, 18.182], [9.76, 6.025, 19.776], [3.116, 6.814, 24.255], [5.782, 8.568, 23.154], [2.102, 0.013, 20.526], [0.662, 3.351, 18.968], [8.262, 5.246, 20.773], [6.78, 6.618, 20.452], [1.734, 4.733, 12.087], [5.484, 0.379, 16.229], [1.322, 8.092, 17.237], [9.02, 1.85, 18.193], [5.0, 5.349, 16.289], [3.131, 4.717, 20.485], [9.978, 10.356, 11.86], [6.735, 3.51, 19.176], [6.536, 4.348, 17.287], [1.107, 6.825, 19.097], [8.49, 9.832, 16.922], [6.32, 7.847, 16.181], [8.681, 4.696, 15.759], [2.948, 3.744, 14.877], [6.409, 4.062, 11.508], [6.413, 6.351, 18.417], [8.601, 2.683, 14.649], [5.684, 8.315, 12.579], [4.453, 5.108, 11.972], [7.071, 2.474, 16.474], [8.381, 2.539, 20.518], [3.844, 0.511, 17.427], [6.174, 9.882, 14.125], [1.911, 2.008, 14.593]]}, "structure_after_r2SCAN": {"cell_angstrom": [10.5, 10.5, 30.0], "elements": "O Si O O Si Si O O O O O Si O Si O Si O O Si O O O O Si Si O Si O Si O Si O O O Si Si O O Si O O O Si O Si O Si Si Si O O O Si Si O O O Si O O O O O O O Si O O O O O O O O O Hf Hf O O O O O O O O Hf O O O O O O O Hf O O O O O O Hf Hf O O O O Hf O Hf Hf O O O Hf Hf O O O O Hf O O O Hf O Hf O O O Hf Hf Hf O Hf O Hf O Hf Hf Hf Hf O O Hf O O La O O O O O Pa O O O O O La O Pa O O O La Pa La Pa", "tags": "100000110010011000101101101111001010101110010001001100001110001000001010212211122222122112221212211112211111122111121221112122222222221111221111111111111111111111111111", "positions_angstrom": [[8.598, 9.493, 9.745], [5.124, 1.172, 6.342], [5.323, 3.706, 8.68], [8.865, 1.651, 6.045], [7.66, 2.62, 6.564], [10.136, 1.412, 7.016], [0.56, 5.187, 16.316], [3.727, 0.454, 10.539], [8.237, 4.099, 6.312], [4.528, 6.225, 8.686], [2.646, 6.72, 16.912], [8.641, 9.618, 8.172], [7.549, 8.554, 5.321], [3.445, 1.138, 11.96], [3.096, 2.725, 12.004], [0.167, 6.698, 8.707], [8.772, 8.165, 7.47], [3.753, 8.69, 9.148], [2.899, 9.978, 9.507], [9.89, 0.076, 7.894], [9.662, 5.583, 12.308], [4.311, 0.899, 13.269], [0.75, 8.021, 7.91], [8.888, 6.414, 11.095], [0.88, 0.18, 11.22], [2.434, 0.303, 8.206], [6.689, 8.48, 11.406], [8.071, 7.667, 11.742], [3.129, 4.314, 11.526], [3.139, 4.235, 9.912], [5.025, 7.752, 8.731], [9.002, 6.321, 5.502], [6.078, 2.039, 10.443], [10.246, 2.674, 8.044], [9.643, 5.699, 16.917], [6.013, 2.256, 8.877], [0.836, 1.462, 10.224], [3.163, 4.462, 7.283], [10.128, 2.418, 9.703], [10.272, 3.792, 10.528], [7.224, 10.116, 11.644], [3.552, 1.296, 5.962], [1.809, 5.321, 6.981], [1.904, 0.581, 12.44], [9.44, 5.14, 6.53], [1.423, 5.681, 8.534], [2.34, 0.419, 6.596], [0.19, 4.358, 12.014], [8.935, 7.883, 5.862], [7.305, 10.165, 7.448], [1.59, 9.509, 10.371], [7.358, 3.964, 13.631], [4.047, 4.688, 8.675], [1.264, 8.144, 6.361], [5.156, 1.198, 7.98], [0.493, 4.634, 6.26], [6.118, 8.076, 9.92], [8.594, 0.105, 10.92], [7.82, 5.461, 10.409], [9.471, 5.82, 8.008], [0.996, 1.225, 6.191], [10.416, 8.448, 5.458], [9.432, 7.352, 16.794], [2.024, 6.709, 6.114], [6.22, 2.295, 5.852], [6.49, 9.203, 6.4], [7.465, 2.416, 8.168], [5.609, 8.139, 7.255], [10.126, 7.004, 10.182], [2.268, 9.375, 6.074], [8.805, 1.604, 10.303], [5.518, 10.246, 5.665], [4.29, 5.547, 24.457], [2.144, 0.289, 15.439], [6.774, 10.796, 22.69], [8.249, 3.796, 24.076], [2.688, 7.287, 20.411], [3.848, 10.531, 19.555], [5.482, 5.509, 20.889], [1.525, 3.793, 22.691], [4.292, 9.045, 24.454], [6.772, 3.797, 22.694], [9.497, 3.805, 22.489], [4.293, 2.046, 24.454], [8.203, 8.107, 19.306], [5.66, 5.547, 22.984], [4.25, 10.798, 22.497], [0.327, 5.385, 20.908], [0.05, 3.205, 13.178], [1.525, 7.293, 22.693], [1.85, 2.041, 24.504], [9.544, 2.048, 24.443], [5.743, 2.225, 20.934], [0.411, 5.543, 22.976], [3.462, 9.126, 17.032], [7.104, 9.047, 24.505], [1.849, 5.541, 24.506], [0.559, 2.037, 20.814], [6.298, 9.81, 18.296], [9.476, 5.394, 18.526], [7.633, 8.487, 17.32], [0.414, 9.042, 22.973], [4.246, 7.298, 22.498], [8.045, 1.23, 14.078], [0.085, 2.118, 15.661], [2.535, 2.428, 16.738], [7.388, 1.129, 17.637], [7.688, 1.061, 19.655], [0.517, 2.048, 17.623], [0.415, 2.042, 22.973], [7.105, 2.045, 24.504], [1.376, 0.41, 18.505], [3.075, 2.475, 20.288], [5.865, 10.805, 20.115], [2.586, 4.702, 16.666], [1.85, 9.044, 24.504], [5.436, 1.727, 18.415], [6.774, 7.296, 22.694], [1.527, 10.794, 22.688], [4.678, 3.81, 20.084], [4.272, 7.487, 19.257], [1.815, 9.104, 20.961], [9.543, 5.548, 24.45], [1.554, 3.832, 20.38], [9.545, 9.044, 24.445], [8.25, 7.294, 24.077], [4.245, 3.801, 22.499], [9.497, 7.297, 22.488], [7.103, 5.546, 24.507], [2.995, 3.792, 24.083], [8.251, 10.794, 24.074], [5.662, 2.045, 22.982], [9.5, 10.797, 22.488], [2.997, 10.792, 24.08], [5.941, 8.943, 20.911], [4.569, 7.453, 17.135], [4.159, 4.267, 18.104], [9.595, 6.767, 19.966], [2.997, 7.292, 24.083], [5.663, 9.046, 22.982], [2.126, 0.506, 20.446], [1.22, 3.73, 18.43], [7.978, 5.868, 20.647], [6.42, 7.115, 20.099], [1.704, 4.91, 11.998], [5.404, 0.645, 16.06], [1.174, 8.482, 17.038], [9.12, 2.327, 18.036], [4.731, 5.601, 16.051], [2.96, 5.236, 20.437], [9.929, 10.331, 11.827], [6.591, 3.998, 18.999], [6.2, 4.547, 17.052], [1.067, 7.427, 19.172], [8.493, 10.172, 16.788], [6.113, 8.286, 16.012], [8.387, 4.974, 16.151], [2.626, 3.962, 14.786], [6.437, 4.079, 11.487], [6.386, 6.66, 18.032], [8.694, 2.999, 14.667], [5.675, 8.422, 12.622], [4.45, 5.002, 12.042], [7.035, 2.722, 16.314], [8.35, 3.283, 20.312], [3.918, 0.68, 17.378], [6.176, 10.129, 14.056], [1.994, 2.038, 14.506]]}, "run_times": ["melt and quench of 2 cells with the learned potential PET-MAD, 64 runs (168 atoms): 1,933 to 6,230 s each on 4 vCPUs (AMD EPYC, Intel Xeon).", "r²SCAN relaxation, 128 runs (168 atoms): 371 to 2,107 s each on 16 vCPUs (AMD EPYC, Intel Xeon).", "HSE06 single point, 4 runs (168 atoms): 621 to 896 s each on 16 vCPUs (AMD EPYC, Intel Xeon)."]}